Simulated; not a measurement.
{"formula": "Zr4In3", "space_group": "P6/mmm", "property": "electric field gradients and quadrupole couplings", "method": {"name": "r²SCAN", "program": "dft", "known_error": "In our tests on 74 crystals, 83 quadrupole couplings of various elements lay typically 10% from the measured ones, and within 25% four times in five, though small ones can be far off."}, "notes": ["The gradients are for atoms at rest. Vzz is the tensor's principal value of largest size. A coupling is the size of eQVzz/h, for the isotope's tabulated quadrupole moment Q (Stone, IAEA, INDC(NDS)-0833, 2021). A site's number counts its element's sites in the structure's order.", "Spin–orbit coupling is left out, which can move the gradients at and beside In. In our tests it moved some heavy elements' by next to nothing, and Bi's in Bi₂Se₃ by over half."], "caution": "Some of these results are doubtful; see the notes after them.", "structure": {"cell": {"a": 5.72, "c": 5.476}, "sites": [["Zr", "2c", "1/3", "2/3", 0], ["Zr", "2e", 0, 0, 0.2349], ["In", "3g", 0.5, 0, 0.5]], "relaxed_in": "r²SCAN", "starting_structure": "a calculated one from the Alexandria database"}, "values": {"sites": {"Zr1": {"Vzz_1e21_V_per_m2": 5.52, "asymmetry": 0.0, "isotope": "91Zr", "quadrupole_coupling_size_MHz": 23.5, "highest_NQR_line_MHz": 7.04}, "Zr2": {"Vzz_1e21_V_per_m2": 11.9, "asymmetry": 0.0, "isotope": "91Zr", "quadrupole_coupling_size_MHz": 50.7, "highest_NQR_line_MHz": 15.2}, "In": {"Vzz_1e21_V_per_m2": -12.3, "asymmetry": 0.71, "Vzz_axis": "along c", "isotope": "115In", "quadrupole_coupling_size_MHz": 230, "highest_NQR_line_MHz": 36.7}}}, "ground_state": {"method": "r²SCAN", "program": "dft", "energy_above_hull_meV_per_atom": 15, "magnetic_order": "none"}, "notes_on_the_results": {"notes": ["By Löwdin's projections, In's p orbital along the axis of Vzz holds 1.02 electrons, and the two across it 0.75 each on average. These counts move charge from anions to cations, so they compare only between sites with like neighbours, and to about 0.03 electron. In our tests such counts followed large changes of a gradient, but not always those of about 10%.", "At Zr1 and Zr2, a coarser mesh of k-points may change the gradient by up to a quarter, or by 0.04 × 10²¹ V/m² where it is small."]}, "run_times": {"this_property": ["r²SCAN single point with electric field gradients (7 atoms, 2,940 k-points): 7 s on 16 vCPUs (AMD EPYC).", "r²SCAN single point with electric field gradients (7 atoms, 1,452 k-points): 20 s on 4 vCPUs (AMD EPYC).", "r²SCAN single point (7 atoms, 9×9×9 k-mesh): 13 s on 4 vCPUs (AMD EPYC).", "Together these used 4.1 vCPU-minutes."]}}